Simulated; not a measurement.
{"series": "Permittivity and gap: perovskite SrTiO₃ with n times 1 In for Ti and 1 Nb for Ti, in the lowest arrangement found, stress-free", "what_changes": "the share", "about": "These values are gathered from the members' own records, and the series may have further members that aren't given here. A pair of members is compared in the methods that have both. The methods disagree on it if two put it in opposite orders, each by more than any stated margin, and it's otherwise too close to tell if one is within that margin. Signs are counted likewise. A percentage is null where the mean size is within the margin. Agreement between methods doesn't show that they're right.", "quantities": [{"quantity": "1000 over the mean static permittivity", "methods_and_checks": [{"for": ["n = 0"], "about": "DFT in VASP at 0 K, in small ordered cells, from structures that the learned potential PET-MAD proposed. Each functional has its own relaxations. A ferroelectric cell's permittivity is that of one frozen domain. So a dopant or strain that makes it more polar can lower it here, and yet raise it at room temperature, by bringing the Curie point nearer. No such permittivity has a check against measurements. Of the checks against measurements that bear on such cells, r²SCAN+rVV10 passed 2 and missed 2, as the members' records say. Undoped SrTiO₃ is slightly ferroelectric here in r²SCAN+rVV10 and PBEsol, but not in the LDA, so a change that undoes this can raise its permittivity. The real crystal isn't polar even when cold, because of its ions' quantum motion, which is left out here."}, {"for": ["n = 1 in 8 formula units, Sr₈Ti₆InNbO₂₄", "n = 1 in 4 formula units, Sr₄Ti₂InNbO₁₂"], "about": "DFT in VASP at 0 K, in small ordered cells, from structures that the learned potential PET-MAD proposed. Each functional has its own relaxations. A ferroelectric cell's permittivity is that of one frozen domain. So a dopant or strain that makes it more polar can lower it here, and yet raise it at room temperature, by bringing the Curie point nearer. No such permittivity has a check against measurements. Of the checks against measurements that bear on such cells, r²SCAN+rVV10 passed 2 and missed 3, as the members' records say. It missed the check of changes with doping and alloying. A doped cell is one arrangement in one shape of cell, either of which can decide the sign of a change. Undoped SrTiO₃ is slightly ferroelectric here in r²SCAN+rVV10 and PBEsol, but not in the LDA, so a change that undoes this can raise its permittivity. The real crystal isn't polar even when cold, because of its ions' quantum motion, which is left out here."}], "members": [{"member": "n = 0", "note": "By formal charges, its ions' shifts give a polarisation in µC/cm² of 8.6 in r²SCAN+rVV10, 13.5 in PBEsol and 0 in the LDA. Its own record lists a doubt.", "PBEsol": 3.1}, {"member": "n = 1 in 8 formula units, Sr₈Ti₆InNbO₂₄", "note": "As the cell repeats, its added Nb and In atoms form endless rows of sites under 4 Å apart. By formal charges, its ions' shifts give a polarisation in µC/cm² of 13.4 in r²SCAN+rVV10, 15.9 in PBEsol and 9.2 in the LDA. Its own record lists a doubt.", "r²SCAN+rVV10": 6.6, "PBEsol": 8.5}, {"member": "n = 1 in 4 formula units, Sr₄Ti₂InNbO₁₂", "note": "As the cell repeats, its added In and Nb atoms form endless sheets of sites under 4 Å apart. By formal charges, its ions' shifts give a polarisation in µC/cm² of 10.4 in r²SCAN+rVV10, 13.3 in PBEsol and 6.3 in the LDA. Its own record lists a doubt.", "r²SCAN+rVV10": 10.7, "PBEsol": 13.3, "LDA": 6.8}]}, {"quantity": "the permittivity between fields of ±1 MV/cm along the most polarisable axis", "methods_and_checks": [{"for": ["n = 0"], "about": "DFT in VASP at 0 K, in small ordered cells, from structures that the learned potential PET-MAD proposed. Each functional has its own relaxations. Of the checks against measurements that bear on such cells, r²SCAN+rVV10 passed none and missed 1, as the members' records say."}, {"for": ["n = 1 in 8 formula units, Sr₈Ti₆InNbO₂₄", "n = 1 in 4 formula units, Sr₄Ti₂InNbO₁₂"], "about": "DFT in VASP at 0 K, in small ordered cells, from structures that the learned potential PET-MAD proposed. Each functional has its own relaxations. Of the checks against measurements that bear on such cells, r²SCAN+rVV10 passed none and missed 1, as the members' records say. A doped cell is one arrangement in one shape of cell, either of which can decide the sign of a change."}], "members": [{"member": "n = 0", "note": "The field switches it in r²SCAN+rVV10 and PBEsol. Its own record lists a doubt.", "r²SCAN+rVV10": 239.0, "PBEsol": 267.0, "LDA": 195.0}, {"member": "n = 1 in 8 formula units, Sr₈Ti₆InNbO₂₄", "note": "As the cell repeats, its added Nb and In atoms form endless rows of sites under 4 Å apart. The field switches it in every functional. Its own record lists a doubt.", "r²SCAN+rVV10": 192.0, "PBEsol": 208.0, "LDA": 173.0}, {"member": "n = 1 in 4 formula units, Sr₄Ti₂InNbO₁₂", "note": "As the cell repeats, its added In and Nb atoms form endless sheets of sites under 4 Å apart. The field switches it in r²SCAN+rVV10 and PBEsol. Its own record lists a doubt.", "r²SCAN+rVV10": 123.0, "PBEsol": 130.0, "LDA": 114.0}], "agreement": {"margin": 5.8, "all methods": {"on_each_member's_sign": {"agree": 3, "disagree": 0}, "on_each_pair's_order": {"agree": 3, "disagree": 0}}, "PBEsol against r²SCAN+rVV10": {"on_each_member's_sign": {"agree": 3, "disagree": 0}, "on_each_pair's_order": {"agree": 3, "disagree": 0}, "mean_difference": 17.0, "mean_absolute_difference_as_percent_of_the_mean_size": 9.2, "mean_absolute_difference_in_changes_between_members_as_percent_of_their_mean_size": 18.1}, "LDA against r²SCAN+rVV10": {"on_each_member's_sign": {"agree": 3, "disagree": 0}, "on_each_pair's_order": {"agree": 3, "disagree": 0}, "mean_difference": -24.0, "mean_absolute_difference_as_percent_of_the_mean_size": 13.0, "mean_absolute_difference_in_changes_between_members_as_percent_of_their_mean_size": 30.2}}}, {"quantity": "the gap, in eV", "methods_and_checks": [{"for": ["n = 0"], "about": "DFT in VASP at 0 K, in small ordered cells, from structures that the learned potential PET-MAD proposed. Each functional has its own relaxations, but for the hybrids and any G₀W₀, which are on the r²SCAN+rVV10 structures. Of the checks against measurements that bear on such cells, HSE06 passed 1 and missed none, as the members' records say."}, {"for": ["n = 1 in 8 formula units, Sr₈Ti₆InNbO₂₄", "n = 1 in 4 formula units, Sr₄Ti₂InNbO₁₂"], "about": "DFT in VASP at 0 K, in small ordered cells, from structures that the learned potential PET-MAD proposed. Each functional has its own relaxations, but for the hybrids and any G₀W₀, which are on the r²SCAN+rVV10 structures. Of the checks against measurements that bear on such cells, HSE06 passed 1 and missed none, as the members' records say. A doped cell is one arrangement in one shape of cell, either of which can decide the sign of a change."}], "members": [{"member": "n = 0", "note": "Its own record lists a doubt.", "r²SCAN+rVV10": 2.38, "PBEsol": 2.12, "LDA": 1.98, "HSE06": 3.49, "dielectric-dependent hybrid": 3.42}, {"member": "n = 1 in 8 formula units, Sr₈Ti₆InNbO₂₄", "note": "As the cell repeats, its added Nb and In atoms form endless rows of sites under 4 Å apart. Its own record lists a doubt.", "r²SCAN+rVV10": 2.33, "PBEsol": 2.01, "LDA": 1.84, "HSE06": 3.43, "dielectric-dependent hybrid": 3.52}, {"member": "n = 1 in 4 formula units, Sr₄Ti₂InNbO₁₂", "note": "As the cell repeats, its added In and Nb atoms form endless sheets of sites under 4 Å apart. Its own record lists a doubt.", "r²SCAN+rVV10": 2.77, "PBEsol": 2.48, "LDA": 2.21, "HSE06": 3.91, "dielectric-dependent hybrid": 4.1}], "agreement": {"margin": 0.02, "all methods": {"on_each_member's_sign": {"agree": 3, "disagree": 0}, "on_each_pair's_order": {"agree": 2, "disagree": 1}}, "PBEsol against r²SCAN+rVV10": {"on_each_member's_sign": {"agree": 3, "disagree": 0}, "on_each_pair's_order": {"agree": 3, "disagree": 0}, "mean_difference": -0.29, "mean_absolute_difference_as_percent_of_the_mean_size": 11.6, "mean_absolute_difference_in_changes_between_members_as_percent_of_their_mean_size": 13.6}, "LDA against r²SCAN+rVV10": {"on_each_member's_sign": {"agree": 3, "disagree": 0}, "on_each_pair's_order": {"agree": 3, "disagree": 0}, "mean_difference": -0.483, "mean_absolute_difference_as_percent_of_the_mean_size": 19.4, "mean_absolute_difference_in_changes_between_members_as_percent_of_their_mean_size": 36.4}, "HSE06 against r²SCAN+rVV10": {"on_each_member's_sign": {"agree": 3, "disagree": 0}, "on_each_pair's_order": {"agree": 3, "disagree": 0}, "mean_difference": 1.12, "mean_absolute_difference_as_percent_of_the_mean_size": 44.8, "mean_absolute_difference_in_changes_between_members_as_percent_of_their_mean_size": 9.1}, "dielectric-dependent hybrid against r²SCAN+rVV10": {"on_each_member's_sign": {"agree": 3, "disagree": 0}, "on_each_pair's_order": {"agree": 2, "disagree": 1}, "mean_difference": 1.19, "mean_absolute_difference_as_percent_of_the_mean_size": 47.6, "mean_absolute_difference_in_changes_between_members_as_percent_of_their_mean_size": 65.9}}}]}